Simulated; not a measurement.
{"formula": "Sc4IrSb", "space_group": "P2_1/m", "property": "electric field gradients and quadrupole couplings", "method": {"name": "r²SCAN", "program": "dft", "known_error": "These runs use the DFT code's usual PAW data, as the ground state did."}, "notes": ["The gradients are for atoms at rest. Vzz is the tensor's principal value of largest size. A coupling is the size of eQVzz/h, for the isotope's tabulated quadrupole moment Q (Stone, IAEA, INDC(NDS)-0833, 2021). A site's number counts its element's sites in the structure's order.", "Spin–orbit coupling is left out, which can move the gradients at and beside Ir and Sb. In our tests it moved some heavy elements' by next to nothing, and Bi's in Bi₂Se₃ by over half.", "The gradients are those of the magnetic state, whose order, uneven filling of the orbitals or slight distortion can give a site a gradient or an asymmetry that the structure's symmetry forbids. Where it makes a site's atoms differ, the largest is given. An NQR line leaves out the hyperfine field of that order, which would split it."], "caution": "Some of these results are doubtful; see the notes after them.", "structure": {"cell": {"a": 5.319, "b": 6.056, "c": 8.066, "beta": 99.36}, "sites": [["Sc", "2e", 0.1438, 0.25, 0.0524], ["Sc", "2e", 0.7898, 0.25, 0.657], ["Sc", "4f", 0.3204, 0.5091, 0.7469], ["Ir", "2e", 0.6389, 0.25, 0.9626], ["Sb", "2e", 0.2271, 0.25, 0.4233]], "relaxed_in": "r²SCAN", "starting_structure": "a calculated one from the Alexandria database"}, "values": {"sites": {"Sc1": {"Vzz_1e21_V_per_m2": -3.85, "asymmetry": 0.08, "isotope": "45Sc", "quadrupole_coupling_size_MHz": 20.5, "highest_NQR_line_MHz": 4.39}, "Sc2": {"Vzz_1e21_V_per_m2": -2.79, "asymmetry": 0.56, "isotope": "45Sc", "quadrupole_coupling_size_MHz": 14.8, "highest_NQR_line_MHz": 3.07}, "Sc3": {"Vzz_1e21_V_per_m2": 2.8, "asymmetry": 0.59, "isotope": "45Sc", "quadrupole_coupling_size_MHz": 14.9, "highest_NQR_line_MHz": 3.07}, "Ir": {"Vzz_1e21_V_per_m2": -14.7, "asymmetry": 0.53, "Vzz_axis": "at 56° to its shortest bond (to Sc)", "isotope": "191Ir", "quadrupole_coupling_size_MHz": 290, "highest_NQR_line_MHz": 152}, "Sb": {"Vzz_1e21_V_per_m2": 14.6, "asymmetry": 0.22, "isotope": "121Sb", "quadrupole_coupling_size_MHz": 192, "highest_NQR_line_MHz": 57.1}}}, "ground_state": {"method": "r²SCAN", "program": "dft", "energy_above_hull_meV_per_atom": 98, "magnetic_order": "ferromagnetic", "kind_of_order_is_decided_in_this_method": false}, "notes_on_the_results": {"notes": ["By Löwdin's projections in the DFT code, Ir's d orbitals hold 8.11 electrons, and dxy + dx²−y² − (dxz + dyz)/2 − dz² is +0.03, with z along the axis of Vzz. These counts move charge from anions to cations, so they compare only between sites with like neighbours, and to about 0.03 electron. A positive imbalance makes Vzz more positive, but uneven p orbitals, which aren't counted, often outweigh it.", "The gradient at Ir is less sure than the known error says.", "At Sc1, Sc2, Sc3 and Sb, a coarser mesh of k-points may change the gradient by up to a quarter, or by 0.04 × 10²¹ V/m² where it is small.", "The remaining notes are on the crystal's structure and ground state.", "The magnetic order is undecided, since the lowest states are too close to rank with confidence. DFT often gives a metal weak moments that the real one lacks, so this one's may not be real."]}, "run_times": {"this_property": ["r²SCAN single point with electric field gradients (12 atoms, 756 k-points, spin-polarised): 6.0 min on 16 vCPUs (Intel Xeon).", "r²SCAN single point with electric field gradients on a coarser k-mesh as a check (12 atoms, 360 k-points, spin-polarised): 2.4 min on 16 vCPUs (Intel Xeon).", "r²SCAN single point, 2 runs (12 atoms, 360 k-points, spin-polarised): 1.9 to 2.0 min each on 16 vCPUs (Intel Xeon).", "Together these used 3.3 vCPU-hours."]}}